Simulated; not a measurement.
{"formula": "TaPt9Zn2", "space_group": "P4/mmm", "property": "relaxed structure and formation energy", "method": {"name": "r²SCAN", "program": "our DFT code", "known_error": "On alloys and other crystals with few anions or none in our tests, it missed measured formation enthalpies by 0.05 eV per atom and volumes by 1.5% on average. Its competing phases and elements may have used any of our builds. Put on one zero, their energies agreed within 0.13 meV per atom in nine of ten, but about one magnetic run in fifty ended in another state."}, "notes": ["A learned potential took the relaxation's first steps, and DFT finished it. No distortion of lower symmetry was looked for, except any that an order of spins or orbitals brings, so the crystal may be unstable against one.", "The values with spin–orbit coupling rest on a further run, with no atom moved. All the others leave it out. In our tests on six compounds, our DFT code and VASP differed by 0.01 eV per atom on average in the coupling's effect on the formation energy.", "The hull is built from a list of measured and predicted phases of these elements, in the same method. Most of those were relaxed by a learned potential and then loosely by DFT, which in a few left the potential's cell as it was.", "In our tests the cohesive energies of 22 transition metals missed by 0.4 eV per atom on average, and a compound carries its elements' errors in proportion.", "The states at the Fermi level are averaged over about 0.1 eV.", "A label such as Pt1 counts that element's sites, in the structure's order.", "The formation energy is relative to bcc Ta, fcc Pt and hcp Zn.", "Our list of phases has no other structure of this formula, so none was compared."], "structure": {"cell": {"a": 3.929, "c": 11.694}, "sites": [["Ta", "1a", 0, 0, 0], ["Pt", "1c", 0.5, 0.5, 0], ["Pt", "2e", 0, 0.5, 0.5], ["Pt", "2h", 0.5, 0.5, 0.3339], ["Pt", "4i", 0, 0.5, 0.1662], ["Zn", "2g", 0, 0, 0.3402]], "relaxed_in": "r²SCAN", "before_relaxation": {"source": "a calculated one from the Alexandria database", "space_group": "P4/mmm", "cell": {"a": 3.961, "c": 11.802}, "sites": [["Ta", "1a", 0, 0, 0], ["Pt", "1c", 0.5, 0.5, 0], ["Pt", "2e", 0, 0.5, 0.5], ["Pt", "2h", 0.5, 0.5, 0.3336], ["Pt", "4i", 0, 0.5, 0.1658], ["Zn", "2g", 0, 0, 0.3395]]}}, "values": {"formation_energy_eV_per_atom": -0.549, "energy_above_hull_meV_per_atom": 1, "cohesive_energy_eV_per_atom": 5.72, "band_gap_eV": 0.0, "states_at_fermi_level_per_eV_per_atom": 0.67, "unenhanced_sommerfeld_coefficient_mJ_per_K2_per_mol_of_atoms": 1.58, "density_g_per_cm3": 19.02, "volume_Å3_per_atom": 15.04, "magnetic_order": "none", "formation_energy_with_spin_orbit_eV_per_atom": -0.526, "band_gap_with_spin_orbit_eV": 0.0, "states_at_fermi_level_with_spin_orbit_per_eV_per_atom": 0.66, "dimensions_of_bonding": 3, "is_polar": false, "nearest_neighbours_Å": {"Pt–Zn": 2.71, "Pt–Pt": 2.76, "Ta–Pt": 2.76}, "neighbours": {"Ta": "12 Pt (8 at 2.76 and 4 at 2.78 Å) [cuboctahedron]", "Pt1": "8 Pt at 2.76 Å and 4 Ta at 2.78 Å [cuboctahedron]", "Pt2": "4 Zn at 2.71 Å and 8 Pt (4 at 2.76 and 4 at 2.78 Å) [cuboctahedron]", "Pt3": "8 Pt (4 at 2.76 and 4 at 2.78 Å) and 4 Zn at 2.78 Å [cuboctahedron]", "Pt4": "2 Ta at 2.76 Å, 8 Pt (2 at 2.76 and 6 at 2.78 Å) and 2 Zn at 2.83 Å [cuboctahedron]", "Zn": "12 Pt (4 at 2.71, 4 at 2.78 and 4 at 2.83 Å) [cuboctahedron]"}, "shortest_distances_of_other_pairs_Å": {"Zn–Zn": 3.74, "Ta–Ta": 3.93, "Ta–Zn": 3.98}, "lowest_mixture_of_other_formulas": [{"formula": "TaPt6Zn", "space_group": "P4/mmm", "share_of_atoms": 0.667, "formation_energy_eV_per_atom": -0.643, "structure_is_from": "Alexandria"}, {"formula": "Pt3Zn", "space_group": "Pm-3m", "share_of_atoms": 0.333, "formation_energy_eV_per_atom": -0.364, "structure_is_from": "the Materials Project"}], "energy_above_that_mixture_meV_per_atom": 1}, "notes_on_the_results": {"notes": ["The relaxed crystal is itself among the listed phases, one from Alexandria.", "No lower state came from starting with parallel or opposed spins."]}, "run_times": {"relaxation_and_ground_state": ["The learned potential PET-MAD, first guess at the structure, which DFT may not use (12 atoms): 15 s on 4 vCPUs (AMD EPYC).", "Our DFT code, r²SCAN single point, 10 runs (12 atoms): from 11 s (243 k-points, light settings) to 28 s (243 k-points, spin-polarised, light settings) on 4 vCPUs (AMD EPYC), summing to 3.2 min.", "Our DFT code, r²SCAN single point, 2 runs (12 atoms, 243 k-points, spin-polarised, light settings): 11 to 16 s each on 16 vCPUs (AMD EPYC).", "Our DFT code, r²SCAN relaxation (12 atoms, 196 k-points, 5 steps): 11 s on 16 vCPUs (AMD EPYC).", "Our DFT code, r²SCAN single point with band energies (12 atoms, 256 k-points, bands at 126 k-points): 13 s on 16 vCPUs (AMD EPYC).", "Our DFT code, r²SCAN single point with density of states (12 atoms, 128 k-points, 1,024-point k-mesh for the density of states): 12 s on 16 vCPUs (AMD EPYC).", "Our DFT code, r²SCAN+SOC single point with density of states (12 atoms, 128 k-points, 1,024-point k-mesh for the density of states): 33 s on 16 vCPUs (AMD EPYC).", "Together these used 40 vCPU-minutes."]}}